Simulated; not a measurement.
{"formula": "PdTe2", "space_group": "P-3m1", "property": "dilute substitutional solute", "of": {"solute": "Sn"}, "method": {"name": "r²SCAN+rVV10 supercell, relaxed in a fixed cell and corrected for its strain", "program": "dft", "known_error": "In pure non-magnetic metals, plain r²SCAN missed 22 measured heats of solution by 0.13 eV on average and up to 0.5, 32 changes of volume by 0.6 Å³ and up to 3.8, with transition metals' the worst, and 18 bindings with a vacancy by 0.07 eV and up to 0.2, and all three heats at saturation were 0.3 to 0.7 eV too high; no compound was checked."}, "notes": ["One atom of Sn took the place of one of Te or Pd in a supercell of 54 atoms that repeats every 12.2 Å, and the atoms were relaxed in the fixed cell. Each of two unlike sites was calculated.", "The values leave out spin–orbit coupling."], "values": {"replaces": "Te", "heat_of_solution_from_its_element_eV": -0.36, "chemical_potential_of_the_replaced_atom_for_that_heat_from_its_element_eV": -0.3, "heat_of_solution_at_saturation_eV": 0.29, "change_of_volume_Å3_per_solute_atom": -3.0}, "structure": {"cell": {"a": 4.052, "c": 5.161}, "sites": [["Pd", "1a", 0, 0, 0], ["Te", "2d", "1/3", "2/3", 0.2658]], "relaxed_in": "r²SCAN+rVV10", "starting_structure": "a measured one from the Crystallography Open Database"}, "ground_state": {"method": "r²SCAN+rVV10", "program": "dft", "energy_above_hull_meV_per_atom": 0, "magnetic_order": "none"}, "notes_on_the_results": {"notes": ["Its heat of solution on Te is −0.36 eV, counted from grey Sn (space group Fd-3m), so dissolving it gives off heat. That is for the growth of the host that favours the solute most, with a chemical potential, counted from the element at 0 K, of −0.30 eV for Te, in equilibrium with solid Pd₃Te₂ from OQMD. The heat would be −0.25 eV on Pd, in the growth that favours each. So those differences needn't be site preferences. The Sn prefers the site of Te to that of Pd by 0.71 eV where the host is grown poorest in Te, and the site of Pd to that of Te by 0.19 eV where it is poorest in Pd. At saturation the heat on Te is 0.29 eV, with chemical potentials, counted from the elements at 0 K, of −0.45 eV for Sn and −0.10 eV for Te, in equilibrium with solid PdSnTe from the Materials Project. The higher the heat at saturation, the less dissolves. r²SCAN+rVV10 puts grey tin about 0.1 eV too low beside the metal, which raises a heat that is counted from it.", "With the Sn on Te, relaxing moves the nearest atoms: 3 Pd by 0.01 Å outwards. The Sn ends 0.03 Å off the site, and as nearest neighbours has 3 Pd at 2.74 Å and 3 Te at 3.28 Å. By the cell's stress and the host's bulk modulus, each atom of Sn would shrink the crystal by 3.0 Å³, or 12% of a mean atom's volume. This state has no moments, and no run started with one on the solute.", "On Pd the Sn would change the volume by +11.6 Å³, and has 6 Te at 2.90 Å.", "No site between the atoms was calculated. Each cell was relaxed again after the Sn had been pushed 0.3 Å off its place, so that no symmetry could hold it. That gained no more than 0.02 eV. A lower form may still have been missed. Zero-point motion and the entropy of vibrations are left out."]}, "run_times": {"this_property": ["Choice of a supercell: 3 s on 16 vCPUs (AMD EPYC).", "r²SCAN+rVV10 single point (3 atoms, 2,250 k-points): 11 s on 4 vCPUs (AMD EPYC).", "r²SCAN+rVV10 single point, 2 runs (3 atoms, 2,250 k-points): 13 to 15 s each on 4 vCPUs (AMD EPYC).", "r²SCAN+rVV10 single point, 4 runs (54 atoms): from 31 s (16 k-points, spin-polarised) to 90 s (5×5×5 k-mesh) on 16 vCPUs (AMD EPYC), summing to 3.5 min.", "r²SCAN+rVV10 relaxation in a fixed cell, 6 runs (54 atoms, 16 k-points): from 25 s (4 steps) to 99 s (6 steps) on 16 vCPUs (AMD EPYC), summing to 5.5 min.", "Together these used 2.5 vCPU-hours.", "Its runs, timed or not, include those on the perfect crystal, but not any shared ones behind its elements' energies and its competing phases."]}}